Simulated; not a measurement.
{"formula": "NaOsO3", "space_group": "Pnma", "property": "relaxed structure and ground state", "method": {"name": "r²SCAN0", "program": "dft", "in_general": "The crystal is relaxed with density functional theory in a plane-wave PAW code, using r²SCAN0, a hybrid of r²SCAN with a quarter of exact exchange, with spin. DFT starts from a learned potential's guess (PET-MAD or PET-OMat) where that lies near the starting structure, and from the starting structure too where the guess goes far. A few collinear magnetic orders are tried wherever a moment survives, and the relaxation keeps the starting symmetry unless such an order lowers it. All this is at 0 K, for perfectly ordered crystals, without zero-point energy, spin–orbit coupling, a Hubbard U or long-range dispersion forces. Here r²SCAN relaxes each crystal first and searches its magnetic orders. r²SCAN0 then relaxes it again on a coarser k-mesh, and its energy is corrected to the usual mesh by the change that r²SCAN shows between the two. In HSE06, where we tested it, that leaves an error of about 2 meV per atom in an insulator, and up to 20 in a metal. Where both functionals give a crystal no moments and a gap of over 0.15 eV, and r²SCAN shows that the coarser mesh displaces its structure, that is corrected in the same way."}, "structure": {"cell": {"a": 5.343, "b": 7.52, "c": 5.287}, "sites": [["Na", "4c", 0.0363, 0.25, 0.4918], ["Os", "4a", 0, 0, 0], ["O", "4c", 0.4858, 0.25, 0.5784], ["O", "8d", 0.2097, 0.54, 0.7083]], "relaxed_in": "r²SCAN0", "starting_structure": "a calculated one from the Materials Project", "before_relaxation": {"space_group": "Pnma", "cell": {"a": 5.4, "b": 7.564, "c": 5.301}, "sites": [["Na", "4c", 0.0426, 0.25, 0.4888], ["Os", "4a", 0, 0, 0], ["O", "4c", 0.4769, 0.25, 0.5874], ["O", "8d", 0.2069, 0.5451, 0.7044]]}}, "values": {"volume_Å3_per_atom": 10.62, "density_g_per_cm3": 8.17, "formation_energy_eV_per_atom": -1.418, "band_gap_eV": 2.9, "least_direct_gap_eV": 2.96, "magnetic_order": "antiferromagnetic", "net_spin_moment_μB_per_formula_unit": 0.0, "largest_atomic_spin_moment_μB": 1.31}, "notes_on_the_results": {"notes": ["Relaxed NaOsO₃: space group Pnma, 20 atoms in the primitive cell, 10.62 Å³ per atom, 8.17 g/cm³", "Neighbours: Na has 10 O (8 at 2.29 to 2.63 and 2 at 2.98 to 3.03 Å) [2 more O at 3.21 Å]. Os has 6 O at 1.93 Å [OsO₆ octahedron]. O1 has 2 Os at 1.93 Å (155° apart) and 4 Na (2 at 2.29 to 2.44 and 2 at 2.98 to 3.03 Å). O2 has 2 Os at 1.93 Å (154° apart) and 3 Na (1 at 2.31, 1 at 2.57 and 1 at 2.63 Å). The shortest Na–Os distance is 3.11 Å, Na–Na 3.70 Å and Os–Os 3.76 Å.", "Formation energy: −1.418 eV per atom, from bcc Na (space group Im-3m), hcp Os (space group P6_3/mmc) and O₂ molecules.", "Magnetism: antiferromagnetic, with no net moment. Spins are opposed in all of the Os–Os pairs at 3.76 Å and in none at 5.29 Å. The spins form alternating (110) layers, 2.2 Å apart. The pairs that O bridges at over 140° are Os–O–Os at 3.76 Å (154 to 155°), all opposed. The moments within atomic spheres, whose radii are about 0.4 of each atom's shortest bond and so grow with it, are Os ±1.31 μB. r²SCAN searched the magnetic orders from 18 collinear starts, and its best with opposed spins was then relaxed in r²SCAN0, as were parallel spins. In r²SCAN0 it lies 360 meV per Os below them, give or take 100 on these k-meshes. Only one of the two has a gap, so they may differ in the state of their orbitals and not just in the coupling of their spins. So that difference isn't given as the energy between orders. In r²SCAN itself, the best order with opposed spins lies 201 meV per Os below parallel spins. The parallel state has little or no gap there.", "r²SCAN had relaxed the crystal to 10.80 Å³ per atom.", "Band gap (r²SCAN0): 2.90 eV, indirect, from a point near k = (0.17, 0, 0.02) to a point near k = (0.25, 0, 0.25). At their nearest, the two edges' k-points lie 0.29 Å⁻¹ apart. The least direct gap is 2.96 eV, at a point near k = (0.26, 0.02, 0.26). On this structure r²SCAN's gap is 0.60 eV, from a point near k = (0.02, 0.12, 0.2) to a point near k = (0.26, 0.02, 0.26), and its least direct gap is 0.65 eV. Here k is in the reciprocal axes of the conventional cell."]}, "run_times": {"this_calculation": ["r²SCAN single point, 10 runs (20 atoms): from 9 s (32 k-points, spin-polarised) to 26 s (96 k-points, spin-polarised, light settings) on 4 vCPUs, summing to 2.8 min.", "r²SCAN single point, 24 runs (spin-polarised): from 7 s (20 atoms, 128 k-points, light settings) to 28 s (40 atoms, 50 k-points, light settings) on 16 vCPUs, summing to 6.0 min.", "r²SCAN relaxation, 8 runs (spin-polarised): from 13 s (20 atoms, 96 k-points, 4 steps) to 56 s (40 atoms, 54 k-points, 6 steps) on 16 vCPUs, summing to 4.8 min.", "r²SCAN single point (20 atoms, 96 k-points, spin-polarised, light settings): 54 s on 16 vCPUs (Intel Xeon).", "r²SCAN0 single point, 3 runs (20 atoms, 32 k-points, spin-polarised): 25 to 55 s each on 16 vCPUs (AMD EPYC), summing to 1.9 min.", "PBEsol+U single point, 13 runs (20 atoms, 18 k-points, spin-polarised): 7 to 9 s each on 4 vCPUs (AMD EPYC), summing to 1.8 min.", "r²SCAN0 single point, 4 runs (20 atoms, 32 k-points, spin-polarised): 90 s to 4.0 min each on 16 vCPUs, summing to 12 min.", "PBEsol+U search for the lowest filling of the orbitals, 2 runs (20 atoms, 18 k-points, spin-polarised, light settings): 2.0 to 2.3 min each on 4 vCPUs (AMD EPYC).", "r²SCAN0 relaxation (20 atoms, 32 k-points, spin-polarised, 6 steps): 1.9 min on 16 vCPUs (AMD EPYC).", "r²SCAN0 relaxation (20 atoms, 32 k-points, spin-polarised, 5 steps): 4.5 min on 16 vCPUs (AMD EPYC).", "r²SCAN single point with band energies, 3 runs (20 atoms, 200 k-points, spin-polarised): from 14 s (bands at 85 k-points) to 21 s (bands at 181 k-points) on 16 vCPUs (AMD EPYC), summing to 53 s.", "r²SCAN0 single point with band energies (20 atoms, 32 k-points, bands at 5 k-points, spin-polarised): 54 s on 16 vCPUs (AMD EPYC).", "Together these used 9.6 vCPU-hours."]}}